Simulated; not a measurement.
{"formula": "OsP2", "space_group": "Pnnm", "property": "relaxed structure and ground state", "method": {"name": "vdW-DF3-opt2", "program": "VASP 6.6.1", "in_general": "The crystal is relaxed with density functional theory in VASP, a plane-wave PAW code, using vdW-DF3-opt2, a nonlocal van der Waals functional, with spin. DFT starts from a learned potential's guess (PET-MAD or PET-OMat) where that lies near the starting structure, and from the starting structure too where the guess goes far. A few collinear magnetic orders are tried wherever a moment survives, and the relaxation keeps the starting symmetry unless such an order lowers it. All this is at 0 K, for perfectly ordered crystals, without zero-point energy, spin–orbit coupling or a Hubbard U. VASP gives the energies, forces and stresses, and our own optimiser moves the atoms and the cell, with the stress corrected for the finite cutoff."}, "values": {"volume_Å3_per_atom": 14.84, "density_g_per_cm3": 9.41, "formation_energy_eV_per_atom": -0.547, "band_gap_eV": 0.76, "least_direct_gap_eV": 1.08, "magnetic_order": "none"}, "structure": {"cell": {"a": 5.118, "b": 5.922, "c": 2.937}, "sites": [["Os", "2a", 0, 0, 0], ["P", "4g", 0.1626, 0.3719, 0]], "relaxed_in": "vdW-DF3-opt2", "starting_structure": "a measured one from the Crystallography Open Database", "before_relaxation": {"space_group": "Pnnm", "cell": {"a": 5.101, "b": 5.902, "c": 2.918}, "sites": [["Os", "2a", 0, 0, 0], ["P", "4g", 0.1634, 0.3723, 0]]}}, "measured": ["Measured at an unlisted temperature: a = 5.101 Å, b = 5.902 Å and c = 2.918 Å (Acta Chemica Scandinavica A 31, 253, 1977; COD 9009916). The relaxed volume is 1.3% larger. In the measured cell, the relaxed fractional coordinates put every atom within 0.01 Å of its measured place."], "notes_on_the_results": {"notes": ["Relaxed OsP₂: space group Pnnm, 6 atoms in the primitive cell, 14.84 Å³ per atom, 9.41 g/cm³", "Neighbours: Os has 6 P (2 at 2.35 and 4 at 2.39 Å) and 2 Os at 2.94 Å [OsP₆ octahedron, angles 76 to 104°]. P has 1 P at 2.25 Å and 3 Os (1 at 2.35 and 2 at 2.39 Å).", "Formation energy: −0.547 eV per atom, from hcp Os (space group P6_3/mmc) and black P (space group Cmce; measured enthalpies start from red P or else from white P, which lies higher).", "Magnetism: no moments survive from a start with parallel spins.", "Band gap (vdW-DF3-opt2): 0.76 eV, indirect, from a point near k = (0, 0.37, 0.19) to a point near k = (0, 0, 0.17). The least direct gap is 1.08 eV, at a point near k = (0, 0, 0.07). Here k is in the reciprocal axes of the conventional cell."]}, "run_times": {"this_calculation": ["The learned potential PET-MAD, first guess at the structure, which DFT may not use (6 atoms): 11 s on 4 vCPUs (AMD EPYC).", "VASP, vdW-DF3-opt2 single point, 2 runs (6 atoms): 22 s (54 k-points, spin-polarised, light settings) and 28 s (224 k-points) on 16 vCPUs.", "The learned potential PET-OMat, finite-difference Hessian to precondition DFT's relaxation, 2 runs (6 atoms): 9 to 13 s each on 4 vCPUs (AMD EPYC).", "VASP, vdW-DF3-opt2 relaxation, 2 runs (6 atoms): 59 s (54 k-points, 4 steps) and 80 s (224 k-points, 3 steps) on 16 vCPUs (AMD EPYC).", "VASP, vdW-DF3-opt2 single point with band energies (6 atoms, 224 k-points, bands at 295 k-points): 59 s on 16 vCPUs (AMD EPYC).", "Together these used 68 vCPU-minutes."]}}